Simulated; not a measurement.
{"formula": "LiPaVS4", "space_group": "Imma", "property": "relaxed structure and formation energy", "method": {"name": "r²SCAN", "program": "dft", "known_error": "On compounds of Pa to Cm in our tests, with or without rVV10, it missed over 50 measured formation enthalpies by 0.07 to 0.08 eV per atom and 147 volumes by 2.2% on average. Its competing phases and elements may have used any of our builds. Put on one zero, their energies agreed within 0.13 meV per atom in nine of ten, but about one magnetic run in fifty ended in another state."}, "notes": ["A learned potential took the relaxation's first steps, and DFT finished it. No distortion of lower symmetry was looked for, except any that an order of spins or orbitals brings, so the crystal may be unstable against one.", "The values with spin–orbit coupling rest on a further run, with no atom moved and the spins started along c. All the others leave it out. With Pa to Cm we haven't tested the coupling's effect on the formation energy against measurement, and it can differ much between functionals and between programs.", "The hull is built from a list of measured and predicted phases of these elements, in the same method. Most of those were relaxed by a learned potential and then loosely by DFT, which in a few left the potential's cell as it was.", "In our tests the cohesive energies of 22 transition metals missed by 0.4 eV per atom on average, and a compound carries its elements' errors in proportion.", "In our tests the cohesive energies of Th to Cm missed by up to 1 eV per atom.", "A label such as S1 counts that element's sites, in the structure's order.", "Our list of phases has no other structure of this formula, so none was compared.", "Few compounds of Pa have been made, so a missing competing phase is likelier than usual.", "Protactinium has no stable isotope, so this crystal is radioactive.", "With spin–orbit coupling a gap in r²SCAN is usually too narrow, so it needn't be nearer the real one than the gap without.", "r²SCAN can choose the wrong magnetic order, or give one to a crystal that really has none."], "caution": "Some of these results are doubtful; see the notes after them.", "structure": {"cell": {"a": 7.305, "b": 8.141, "c": 10.044}, "sites": [["Li", "4e", 0, 0.25, 0.6525], ["Pa", "4a", 0, 0, 0], ["V", "4c", 0.25, 0.25, 0.25], ["S", "8h", 0, 0.036, 0.2577], ["S", "8i", 0.2396, 0.25, 0]], "relaxed_in": "r²SCAN", "before_relaxation": {"source": "a calculated one from the Alexandria database", "space_group": "Imma", "cell": {"a": 7.401, "b": 8.104, "c": 9.983}, "sites": [["Li", "4e", 0, 0.25, 0.6505], ["Pa", "4a", 0, 0, 0], ["V", "4c", 0.25, 0.25, 0.25], ["S", "8h", 0, 0.0412, 0.2611], ["S", "8i", 0.2391, 0.25, 0.0005]]}}, "values": {"formation_energy_eV_per_atom": -1.64, "energy_above_hull_meV_per_atom": 0, "cohesive_energy_eV_per_atom": 5.13, "band_gap_eV": 0.64, "gap_is_direct": false, "least_direct_gap_eV": 0.73, "density_g_per_cm3": 4.64, "volume_Å3_per_atom": 21.33, "magnetic_order": "antiferromagnetic", "kind_of_order_is_decided_in_this_method": true, "net_moment_μB_per_formula_unit": 0.0, "formation_energy_with_spin_orbit_eV_per_atom": -1.649, "band_gap_with_spin_orbit_eV": 0.49, "dimensions_of_bonding": 3, "is_polar": false, "nearest_neighbours_Å": {"Li–S": 2.44, "V–S": 2.51, "Pa–S": 2.6}, "neighbours": {"Li": "4 S (2 at 2.44 and 2 at 2.50 Å) [LiS₄, with angles of 102, 103 and 138°]", "Pa": "6 S (2 at 2.60 and 4 at 2.68 Å) [PaS₆ octahedron, angles 81 to 99°]", "V": "6 S (2 at 2.51 and 4 at 2.53 Å) [VS₆ octahedron]", "S1": "1 Li at 2.50 Å, 2 V at 2.53 Å and 1 Pa at 2.60 Å", "S2": "1 Li at 2.44 Å, 1 V at 2.51 Å and 2 Pa at 2.68 Å"}, "shortest_distances_of_other_pairs_Å": {"V–V": 3.65, "Pa–V": 3.71}, "lowest_mixture_of_other_formulas": [{"formula": "Li3PaS4", "space_group": "P2/c", "share_of_atoms": 0.381, "formation_energy_eV_per_atom": -1.694, "structure_is_from": "Alexandria"}, {"formula": "V3S4", "space_group": "C2/m", "share_of_atoms": 0.296, "formation_energy_eV_per_atom": -1.304, "structure_is_from": "the Materials Project"}, {"formula": "Pa8VS17", "space_group": "C2/m", "share_of_atoms": 0.275, "formation_energy_eV_per_atom": -1.893, "structure_is_by_analogy": true}, {"formula": "Pa2VS6", "space_group": "P2_1/c", "share_of_atoms": 0.048, "formation_energy_eV_per_atom": -1.709, "structure_is_from": "Alexandria"}], "energy_above_that_mixture_meV_per_atom": -7}, "notes_on_the_results": {"notes": ["Through its 4 S, Li shares corners with 6 Pa and 6 V. Through its 6 S, Pa shares edges with 2 Pa and 4 V, and corners with 6 Li. Through its 6 S, V shares edges with 4 Pa and 2 V, and corners with 6 Li.", "The formation energy is relative to bcc Li, tetragonal Pa, bcc V and orthorhombic S₈.", "The band gap is indirect, from the zone-boundary point k = (0.5, 0, 0.5) to Γ. The least direct gap lies at the zone-boundary point k = (0.5, 0, 0.5). Here k is in the reciprocal axes of the conventional cell.", "Spin–orbit coupling changes the gap by at most a third, and on average narrows the direct gaps by under a third of the least one, so the bands are taken not to be inverted by it.", "Without a U, the gap in r²SCAN of a compound with moments on an open d shell can be several times too narrow."]}, "run_times": {"relaxation_and_ground_state": ["The learned potential PET-OMat, first guess at the structure, which DFT may not use (14 atoms): 5 s on 4 vCPUs (AMD EPYC).", "r²SCAN single point, 5 runs (14 atoms): from 14 s (72 k-points, spin-polarised, light settings) to 29 s (4×4×4 k-mesh, spin-polarised, light settings) on 4 vCPUs (Intel Xeon), summing to 93 s.", "r²SCAN single point, 9 runs (spin-polarised): from 9 s (14 atoms, 192 k-points) to 36 s (28 atoms, 32 k-points, light settings) on 16 vCPUs, summing to 2.8 min.", "r²SCAN relaxation, 2 runs (14 atoms, 4×4×4 k-mesh, spin-polarised): 12 s (6 steps) and 19 s (7 steps) on 16 vCPUs (Intel Xeon).", "r²SCAN single point with band energies, 4 runs (14 atoms, spin-polarised): from 15 s (5×5×5 k-mesh, bands at 30 k-points) to 38 s (5×5×5 k-mesh, bands at 143 k-points) on 16 vCPUs (Intel Xeon), summing to 95 s.", "r²SCAN+SOC single point with band energies, 2 runs (14 atoms, 45 k-points): 22 s (bands at 14 k-points) and 24 s (with a search for the band edges over many further k-points) on 16 vCPUs (Intel Xeon).", "Together these used 97 vCPU-minutes."]}}